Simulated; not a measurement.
{"formula": "Y2CdSe4", "space_group": "Fd-3m", "property": "orbital make-up of the electronic states", "method": {"name": "r²SCAN+rVV10, with Löwdin's projections of the states", "program": "our DFT code", "known_error": "In our tests on 61 crystals, our DFT code and VASP agreed within 0.05 eV on a centre and 1 point on a share nine times in ten, but another choice of orbitals often changes a share by 10 to 60% of itself, and typically moves a centre by 0.1 eV, or by 0.3 for an early metal's d and 0.7 for a metal's p."}, "notes": ["Our DFT code projects the states on free atoms' orbitals, made orthogonal by Löwdin's method, and our own script averages over energy, so counts and shares are approximate.", "A shell's centre is the mean energy of the middle 80% of its filled states, over all its element's atoms, and its marks are the means around their 10% and 90% points. Its count includes its share of the bonds, so a formally empty shell has one too.", "In our tests against measurement (in arXiv:1505.05245 and arXiv:2007.11150), r²SCAN put the d states of Zn and Cd 1.6 to 3.2 eV too high.", "Energies are from the valence-band top, and states are counted down to −17 eV. A shell may have gaps between its marks, so its centre is a mean and needn't be a level. Weight in a distant band can pull a mark far out, and the centre too.", "The shares of the highest filled and the lowest empty state are means over any states that are degenerate with them. Those within 0.3 eV can differ, since a flatter band nearby can outweigh that state.", "The d shell of Y is wide enough to take in part of the neighbours' states, so its weight in the filled states can be too high.", "These states are calculated without spin–orbit coupling, which would split Se 4p."], "caution": "Some of these results are doubtful; see the notes after them.", "values": {"filled_shells": {"Y 4d": {"electrons_per_atom": 1.7, "centre_eV": null, "lower_mark_eV": null, "upper_mark_eV": -1.1}, "Cd 4d": {"electrons_per_atom": 10.0, "centre_eV": -7.95, "lower_mark_eV": -8.0, "upper_mark_eV": -7.9}, "Se 4p": {"electrons_per_atom": 4.9, "centre_eV": -1.77, "lower_mark_eV": -3.3, "upper_mark_eV": -0.6}}, "shares_within_0.3_eV_of_the_valence_band_top_percent": {"Se 4p": 94, "Y 4d": 3, "Cd 4d": 1, "the rest": 2}, "shares_within_0.3_eV_of_the_conduction_band_bottom_percent": {"Y 4d": 53, "Se 4p": 6, "the rest": 41}, "shares_of_the_highest_filled_state_percent": {"Se 4p": 97, "Cd 4d": 1, "the rest": 1}, "shares_of_the_lowest_empty_state_percent": {"Y 4d": 54, "the rest": 46}}, "structure": {"origin_choice": 2, "cell": {"a": 11.681}, "sites": [["Y", "16c", 0, 0, 0], ["Cd", "8b", 0.375, 0.375, 0.375], ["Se", "32e", 0.2439, 0.2439, 0.2439]], "relaxed_in": "r²SCAN+rVV10", "starting_structure": "a calculated one from the Materials Project"}, "ground_state": {"method": "r²SCAN+rVV10", "program": "our DFT code", "energy_above_hull_meV_per_atom": 3, "magnetic_order": "none"}, "notes_on_the_results": {"notes": ["Part of Y 4d lies far down, among the s bands, which pull its lower mark down to −11.1 eV, and can pull its centre too, which comes out at −2.85 eV, so neither is given as a value.", "The rest of the states lies in shells that aren't named, such as most elements' outer s, or in no orbital, as between the atoms. At the conduction-band bottom it is so large that the named shells are a poor description. Most metals' empty p shells aren't projected on, so their neighbours' counts and shares take in part of that weight.", "The remaining notes are on the crystal's structure and ground state.", "At its size, the gap in r²SCAN+rVV10 is typically 20 to 40% too narrow, by our tests, and can be under half the real one."]}, "run_times": {"this_property": ["Our DFT code, r²SCAN+rVV10 single point with density of states (14 atoms, 4×4×4 k-mesh, 9×9×9 k-mesh for the density of states): 20 s on 16 vCPUs (AMD EPYC)."]}}